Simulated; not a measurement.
{"formula": "CoV5(PO4)6", "space_group": "P1", "property": "magnetic ground state among collinear orders", "method": {"name": "r²SCAN+U (U = 2.3 eV on Co and 1 eV on V)", "program": "dft", "known_error": "On oxides and halides with a U in our tests, it told rightly whether a magnet has a net moment or is an antiferromagnet in 158 of 184, missed measured ordered moments by 0.3 μB on average, and gave an order to 10 of 11 that really have none. Its competing phases and elements may have used any of our builds. Put on one zero, their energies agreed within 0.13 meV per atom in nine of ten, but about one magnetic run in fifty ended in another state."}, "notes": ["The moments are spins alone, and a site's is that within a sphere whose radius is about 0.4 of its atom's shortest bond.", "A label such as V1 counts that element's sites, in the structure's order.", "In our tests on oxides, the gap in r²SCAN with a U missed measured ones by 0.5 eV on average, and was about as often too wide as too narrow.", "With a U, an order of the d orbitals can distort a crystal far more than it really does."], "caution": "Some of these results are doubtful; see the notes after them.", "structure": {"cell": {"a": 8.336, "b": 8.357, "c": 8.422, "alpha": 61.25, "beta": 61.32, "gamma": 61.62}, "sites": [["Co", "1a", 0, 0, 0], ["V", "1a", 0.1456, 0.1394, 0.1413], ["V", "1a", 0.2898, 0.2799, 0.2832], ["V", "1a", 0.5006, 0.4972, 0.4974], ["V", "1a", 0.6451, 0.638, 0.6404], ["V", "1a", 0.7911, 0.7834, 0.7855], ["P", "1a", 0.1003, 0.3925, 0.6862], ["P", "1a", 0.1924, 0.8915, 0.5978], ["P", "1a", 0.3975, 0.6855, 0.0994], ["P", "1a", 0.5997, 0.1846, 0.891], ["P", "1a", 0.6911, 0.0972, 0.395], ["P", "1a", 0.8975, 0.5938, 0.1853], ["O", "1a", 0.0317, 0.8204, 0.6422], ["O", "1a", 0.054, 0.3902, 0.1965], ["O", "1a", 0.0969, 0.2406, 0.8847], ["O", "1a", 0.1377, 0.326, 0.5315], ["O", "1a", 0.1661, 0.9543, 0.7483], ["O", "1a", 0.2014, 0.0494, 0.3962], ["O", "1a", 0.2441, 0.8851, 0.0961], ["O", "1a", 0.2579, 0.4749, 0.6309], ["O", "1a", 0.3286, 0.5292, 0.1368], ["O", "1a", 0.3939, 0.7315, 0.5682], ["O", "1a", 0.3962, 0.1916, 0.048], ["O", "1a", 0.4782, 0.6307, 0.2551], ["O", "1a", 0.5379, 0.1341, 0.3234], ["O", "1a", 0.5557, 0.7049, 0.8988], ["O", "1a", 0.572, 0.3861, 0.7315], ["O", "1a", 0.6346, 0.2537, 0.4751], ["O", "1a", 0.6479, 0.0238, 0.8214], ["O", "1a", 0.7114, 0.8952, 0.5515], ["O", "1a", 0.7369, 0.5667, 0.3862], ["O", "1a", 0.7481, 0.1604, 0.9576], ["O", "1a", 0.8283, 0.6384, 0.0257], ["O", "1a", 0.8911, 0.0968, 0.2407], ["O", "1a", 0.8981, 0.5522, 0.7058], ["O", "1a", 0.9645, 0.7441, 0.1577]], "relaxed_in": "r²SCAN+U (U = 2.3 eV on Co and 1 eV on V)", "starting_structure": "a calculated one from the Materials Project"}, "values": {"magnetic_order": "ferrimagnetic", "kind_of_order_is_decided_in_this_method": true, "net_moment_μB_per_formula_unit": 0.0, "site_moments_μB": {"Co": 2.6, "V1": 1.58, "V2": -1.5, "V3": 0.78, "V4": -2.13, "V5": -1.07, "O23": 0.03}, "list_of_orders": [{"order": "spins opposed in none of the Co–V1 pairs at 2.88 Å, all of the V1–V2 pairs at 2.92 Å, all of the Co–V5 pairs at 4.32 Å, none of the V2–V3 pairs at 4.33 Å and none of the V2–V4 pairs at 4.92 Å", "energy_meV_per_magnetic_atom": -3.0}, {"order": "spins opposed in none of the Co–V1 pairs at 2.88 Å, all of the V1–V2 pairs at 2.92 Å, none of the Co–V5 pairs at 4.32 Å, all of the V2–V3 pairs at 4.33 Å and all of the V2–V4 pairs at 4.92 Å", "energy_meV_per_magnetic_atom": -2.1}, {"order": "the ground state's order (spins opposed in none of the Co–V1 pairs at 2.88 Å, all of the V1–V2 pairs at 2.92 Å, all of the Co–V5 pairs at 4.32 Å, all of the V2–V3 pairs at 4.33 Å and none of the V2–V4 pairs at 4.92 Å)", "energy_meV_per_magnetic_atom": -2.0}, {"order": "spins opposed in all of the Co–V1 pairs at 2.88 Å, all of the V1–V2 pairs at 2.92 Å, none of the Co–V5 pairs at 4.32 Å, none of the V2–V3 pairs at 4.33 Å and none of the V2–V4 pairs at 4.92 Å", "energy_meV_per_magnetic_atom": -1.0}, {"order": "parallel spins", "energy_meV_per_magnetic_atom": 0}, {"order": "Co opposed to V (spins opposed in all of the Co–V1 pairs at 2.88 Å, none of the V1–V2 pairs at 2.92 Å, all of the Co–V5 pairs at 4.32 Å, none of the V2–V3 pairs at 4.33 Å and none of the V2–V4 pairs at 4.92 Å)", "energy_meV_per_magnetic_atom": 2.6}]}, "ground_state": {"method": "r²SCAN+U", "program": "dft", "energy_above_hull_meV_per_atom": 63}, "notes_on_the_results": {"notes": ["By their coarse meshes of k-points, the list's energies can be several meV off.", "The crystal's structure is within 0.1 Å of space group R3.", "The crystal's relaxation began in space group R3 with 36 atoms in the primitive cell, and didn't keep that symmetry.", "Spins are opposed in all of the V1–V2 pairs at 2.88 Å and in all of the V3–V4 pairs at 2.90 Å.", "No state is clearly lower than this one, of those found from 83 collinear starts. The list's distances and energies, per Co or V atom, are from rougher runs with fewer k-points, on the structure relaxed from parallel spins. With the two compared states relaxed and with the full k-points, this state lies 4.9 meV per Co or V atom below parallel spins. The order that is lowest in the list has no final run to set against this one, so the pattern of the opposed spins is in doubt. The list leaves out further states, from −1.9 up.", "The electrons with a U may settle in several states, and this is the lowest that a search found in this cell. The orbitals with a U have less symmetry than the starting structure, and the atoms were free to follow. A run that starts from free atoms' orbitals, with high parallel spins, ends instead in a metal. That lies 33 meV per atom above the lowest state that a search of the orbitals finds, with both on a starting guess that a learned potential had relaxed and DFT hadn't."]}}